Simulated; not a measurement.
{"material": "VH₂ on c-BN(001)", "family": "contacts to nitride semiconductors", "design": {"semiconductor": "c-BN", "face": "(001)", "contact": "VH2"}, "name": "VH₂ on c-BN(001)", "semiconductor": "c-BN", "semiconductor_face": "(001)", "contact": "VH2", "contact_structure": "relaxed from COD 1538936", "contact_space_group": "Fm-3m", "spin": "none, so any magnetic order is left out", "terminating_element": null, "segregated_element": null, "method": "Periodic cells of alternating semiconductor and contact, each with two interfaces and its own orientation of the contact, which takes the strain. The learned potential PET-MAD chose each cell's endings and arrangement. Our DFT code then relaxed all but the semiconductor's middle in r²SCAN (PAW, 480 eV). A barrier joins r²SCAN's Fermi level to the bulk's HSE06 band edges through the electrostatic potential in that middle, with spin–orbit coupling in the valence edge. It and the interface energy are means of the cell's two interfaces. The interface energy is against the bulk semiconductor and the strained contact, whose strain energy is the learned potential's, at the chemical potentials given, which are in the middle of any range that is left free, and against the pure element for any added atoms. That with no reservoir has each cell at the potentials that favour it least, of those that the two crystals allow. A relaxation has settled once its forces are under 0.12 eV/Å and the next step promises under 0.03 eV, or once they are under 0.35 eV/Å and two steps have gained under 0.03 eV.", "check_against_measurements": {"summary": "This method failed its comparison with measurements on such contacts. Against published electron barriers of 13 contacts on GaN and AlN, it was 1.16 eV off (root mean square), though studies of n-type and p-type layers differ by more than that among themselves. Within one study, the difference between two contacts was 1.00 eV off, which is worse than the 0.42 eV of predicting none. AlGaN₂, BN, most compounds and interface energies are unchecked. That comparison came before the search was made to favour stoichiometric faces, and a rerun of most of its cases was still worse than predicting none. The calculated gaps of GaN and AlN are 3.15 and 5.61 eV, against a measured 3.43 (Liu et al., MRS Proceedings) and 6.02 (Physical Review B 82, 075208, 2010). So these values are this method's, and aren't known to be a real contact's.", "properties": {}}, "notes": ["every interface is clean and at 0 K; the search lets the outer 3 to 4 Å of each crystal mix, which for a reactive metal can take up most or all of the contact, as that may be only 11 Å thick", "the search is short and can miss the lowest arrangement, and the barriers have no image lowering or band bending", "the k-mesh is shifted to leave out the zone's centre, so states at a band's very edge aren't sampled; a negative barrier means that the Fermi level lies in the band, and its size is rough", "VASP supplied the band edges' small steps from the k-mesh to the true extrema, and the spin–orbit shift", "in choosing the cells, any more or less N than a stoichiometric face has was priced at whichever end of the semiconductor's range of chemical potentials favours it least"], "electron_barrier_eV": 2.28, "hole_barrier_eV": 3.5, "hse06_band_gap_eV": 5.78, "interface_energy_J_per_m2": 3.26, "interface_energy_with_no_reservoir_J_per_m2": 4.18, "values_are": "means over the cells", "cells_without_a_result": 0, "barrier_standard_error_eV": 0.16, "barrier_standard_error_is": "from the 0.27 eV by which such a contact's cells usually scatter", "chemical_potentials_against_the_elements_eV": {"B": -1.32, "N": -1.32, "V": -0.35, "H": -0.18}, "cells": [{"contact_face": "(111)", "contact_strains_percent": [3.5, -0.4], "area_angstrom2": 39.2, "formula": "H53B54N56V30", "electron_barrier_eV": 2.2, "hole_barrier_eV": 3.58, "interface_energy_J_per_m2": 3.2, "rough_electron_barriers_at_the_semiconductors_upper_and_lower_faces_from_the_field_in_its_middle_eV": [2.28, 2.13], "k_mesh": [6, 4, 1], "largest_force_eV_per_angstrom": 0.283, "relaxation_settled": true, "thickest_mixed_layer_angstrom": 0.3, "contact_atoms": 83, "contact_atoms_over_3.6_angstrom_from_the_semiconductors": 52, "structure_from_the_learned_potential": {"lattice_angstrom": [[-5.11, 0.0, 0.0], [-2.555, -7.665, 0.0], [1.924, 2.061, 30.946]], "species": ["H", "H", "H", "H", "H", "V", "V", "V", "V", "V", "H", "H", "H", "H", "H", "H", "H", "H", "H", "H", "V", "V", "V", "V", "V", "N", "N", "N", "N", "H", "H", "B", "B", "B", "B", "B", "B", "N", "N", "N", "N", "N", "N", "B", "B", "B", "B", "B", "B", "N", "N", "N", "N", "N", "N", "B", "B", "B", "B", "B", "B", "N", "N", "N", "N", "N", "N", "B", "B", "B", "B", "B", "B", "N", "N", "N", "N", "N", "N", "B", "B", "B", "B", "B", "B", "N", "N", "N", "N", "N", "N", "B", "B", "B", "B", "B", "B", "N", "N", "N", "N", "N", "N", "B", "B", "B", "B", "B", "B", "N", "N", "N", "N", "N", "N", "B", "B", "B", "B", "B", "B", "N", "N", "N", "N", "N", "N", "B", "B", "B", "B", "B", "B", "N", "N", "N", "N", "H", "V", "V", "V", "V", "V", "H", "H", "H", "H", "H", "H", "H", "H", "H", "H", "V", "V", "V", "V", "V", "H", "H", "H", "H", "H", "H", "H", "H", "H", "H", "V", "V", "V", "V", "V", "H", "H", "H", "H", "H", "H", "H", "H", "H", "H", "V", "V", "V", "V", "V", "H", "H", "H", "H", "H"], "cartesian_positions_angstrom": [[-1.189, -2.483, -12.501], [-3.8, -7.069, -12.476], [-6.35, -5.574, -12.478], [-3.755, -4.026, -12.486], [-3.76, -0.939, -12.467], [-2.928, -2.482, -11.934], [-0.358, -0.895, -11.888], [-5.47, -4.074, -11.923], [-2.964, -5.548, -11.889], [-5.528, -7.079, -11.858], [-4.641, -2.489, -11.455], [-2.083, -4.016, -11.396], [-2.098, -0.955, -11.388], [-4.647, -5.621, -11.272], [-7.221, -7.01, -11.228], [-2.9, -2.537, -10.179], [-2.956, -5.326, -10.089], [-5.089, -0.787, -10.05], [-5.132, -4.269, -10.1], [-5.584, -7.207, -10.03], [-4.789, -2.555, -9.667], [-1.675, -3.946, -9.614], [-1.647, -1.165, -9.634], [-4.53, -5.912, -9.397], [-7.353, -6.753, -9.329], [-1.261, -2.547, -8.2], [-6.4, -5.258, -8.136], [-3.881, -7.506, -8.134], [-3.842, -2.542, -8.08], [-4.115, -0.034, -7.93], [-4.005, -5.09, -7.859], [-2.564, -2.552, -7.328], [-5.098, -2.552, -7.263], [-5.195, -5.129, -7.179], [-2.634, -7.644, -7.182], [-2.371, -5.147, -7.124], [-4.885, -7.627, -7.081], [-2.554, -3.85, -6.362], [-2.555, -1.254, -6.355], [-5.125, -3.842, -6.334], [-5.124, -1.266, -6.33], [-5.129, -6.392, -6.284], [-2.567, -6.385, -6.282], [-3.837, -3.835, -5.433], [-3.835, -1.27, -5.427], [-6.382, -3.831, -5.412], [-1.265, -1.279, -5.404], [-3.826, -6.373, -5.354], [-6.385, -6.4, -5.355], [-3.836, -2.551, -4.546], [-1.283, -2.556, -4.53], [-6.388, -5.107, -4.506], [-3.831, -5.096, -4.51], [-3.832, -0.012, -4.504], [-1.275, -0.003, -4.505], [-5.105, -5.104, -3.595], [-5.11, -2.554, -3.614], [-2.556, -5.106, -3.593], [-2.56, -2.553, -3.615], [-2.552, -0.005, -3.592], [0.002, -0.006, -3.591], [-5.11, -3.832, -2.71], [-5.11, -1.278, -2.71], [-2.555, -3.832, -2.71], [-2.555, -1.278, -2.71], [-5.11, -6.387, -2.71], [-2.555, -6.387, -2.71], [-3.832, -6.387, -1.807], [-3.832, -3.832, -1.807], [-6.387, -6.387, -1.807], [-1.278, -3.832, -1.807], [-1.278, -1.278, -1.807], [-3.832, -1.278, -1.807], [-3.832, -5.11, -0.903], [-3.832, -2.555, -0.903], [-6.387, -5.11, -0.903], [-1.278, -2.555, -0.903], [-1.278, 0.0, -0.903], [-3.832, 0.0, -0.903], [0.0, 0.0, 0.0], [-2.555, -5.11, 0.0], [-2.555, 0.0, 0.0], [-5.11, -5.11, 0.0], [-5.11, -2.555, 0.0], [-2.555, -2.555, 0.0], [-2.555, -6.387, 0.903], [-2.555, -3.832, 0.903], [-5.11, -6.387, 0.903], [-5.11, -3.832, 0.903], [-5.11, -1.278, 0.903], [-2.555, -1.278, 0.903], [-3.832, -1.278, 1.807], [-6.387, -6.387, 1.807], [-1.278, -1.278, 1.807], [-3.832, -6.387, 1.807], [-3.832, -3.832, 1.807], [-1.278, -3.832, 1.807], [-3.832, 0.0, 2.71], [-6.387, -5.11, 2.71], [-1.278, 0.0, 2.71], [-3.832, -5.11, 2.71], [-3.832, -2.555, 2.71], [-1.278, -2.555, 2.71], [-2.554, -2.555, 3.604], [-2.554, -0.002, 3.598], [-5.108, -2.553, 3.601], [-0.0, 0.002, 3.593], [-2.557, -5.107, 3.594], [-5.106, -5.105, 3.596], [-2.558, -6.379, 4.491], [-5.109, -6.383, 4.505], [-5.115, -3.835, 4.522], [-5.113, -1.275, 4.517], [-2.556, -1.275, 4.522], [-2.557, -3.841, 4.523], [-6.405, -6.373, 5.368], [-3.817, -6.382, 5.374], [-1.282, -1.273, 5.402], [-3.83, -1.256, 5.401], [-6.381, -3.861, 5.407], [-3.843, -3.848, 5.405], [-6.405, -7.627, 6.297], [-1.261, -0.008, 6.321], [-1.283, -2.585, 6.324], [-3.83, -5.121, 6.332], [-6.392, -5.132, 6.35], [-3.838, -2.528, 6.35], [-2.554, -7.445, 7.122], [-2.555, -2.74, 7.159], [-5.124, -2.475, 7.157], [-5.092, -5.482, 7.155], [-5.116, -7.407, 7.186], [-2.566, -5.124, 7.243], [-2.65, -6.433, 8.166], [-2.657, -3.762, 8.173], [-5.26, -1.865, 8.406], [-2.707, -0.52, 8.433], [-5.17, -4.959, 8.455], [-4.466, -6.547, 9.29], [-1.888, -2.014, 9.389], [-4.38, -3.46, 9.4], [-4.398, -0.392, 9.423], [-1.967, -5.058, 9.566], [-3.666, -5.031, 10.061], [-1.069, -0.376, 10.065], [-6.101, -3.562, 10.075], [-6.118, -6.513, 10.087], [-3.599, -1.979, 10.096], [-4.387, -6.556, 11.213], [-4.386, -3.488, 11.244], [-1.821, -1.965, 11.254], [-4.374, -0.423, 11.262], [-1.81, -5.024, 11.349], [-3.553, -5.03, 11.834], [-0.994, -0.416, 11.839], [-3.542, -1.96, 11.855], [-6.076, -6.563, 11.866], [-6.089, -3.481, 11.869], [-5.261, -5.022, 12.438], [-2.702, -0.434, 12.441], [-5.263, -1.948, 12.441], [-2.705, -6.561, 12.439], [-2.708, -3.492, 12.443], [-3.532, -5.026, 13.665], [-6.092, -3.491, 13.682], [-3.534, -1.959, 13.677], [-0.979, -0.425, 13.668], [-6.09, -6.557, 13.682], [-2.704, -6.556, 14.246], [-5.261, -5.022, 14.253], [-2.705, -3.492, 14.248], [-5.257, -1.954, 14.25], [-2.7, -0.421, 14.251], [-4.421, -3.492, 14.841], [-1.865, -1.957, 14.836], [-4.419, -0.425, 14.84], [-4.42, -6.556, 14.841], [-1.868, -5.025, 14.842], [-2.691, -6.554, 16.065], [-5.254, -5.027, 16.069], [-2.695, -3.49, 16.066], [-5.243, -1.961, 16.065], [-2.691, -0.422, 16.067], [-4.408, -0.42, 16.662], [-4.409, -6.551, 16.656], [-1.866, -5.018, 16.663], [-4.415, -3.498, 16.658], [-1.852, -1.956, 16.647], [-3.58, -5.023, 17.254], [-6.136, -3.492, 17.235], [-3.583, -1.957, 17.212], [-1.022, -0.421, 17.208], [-6.141, -6.553, 17.234]]}, "structure_relaxed_in_r2scan": {"lattice_angstrom": [[-5.11, 0.0, 0.0], [-2.555, -7.665, 0.0], [1.883, 2.199, 30.93]], "species": ["H", "H", "H", "H", "H", "V", "V", "V", "V", "V", "H", "H", "H", "H", "H", "H", "H", "H", "H", "H", "V", "V", "V", "V", "V", "N", "N", "N", "N", "H", "H", "B", "B", "B", "B", "B", "B", "N", "N", "N", "N", "N", "N", "B", "B", "B", "B", "B", "B", "N", "N", "N", "N", "N", "N", "B", "B", "B", "B", "B", "B", "N", "N", "N", "N", "N", "N", "B", "B", "B", "B", "B", "B", "N", "N", "N", "N", "N", "N", "B", "B", "B", "B", "B", "B", "N", "N", "N", "N", "N", "N", "B", "B", "B", "B", "B", "B", "N", "N", "N", "N", "N", "N", "B", "B", "B", "B", "B", "B", "N", "N", "N", "N", "N", "N", "B", "B", "B", "B", "B", "B", "N", "N", "N", "N", "N", "N", "B", "B", "B", "B", "B", "B", "N", "N", "N", "N", "H", "V", "V", "V", "V", "V", "H", "H", "H", "H", "H", "H", "H", "H", "H", "H", "V", "V", "V", "V", "V", "H", "H", "H", "H", "H", "H", "H", "H", "H", "H", "V", "V", "V", "V", "V", "H", "H", "H", "H", "H", "H", "H", "H", "H", "H", "V", "V", "V", "V", "V", "H", "H", "H", "H", "H"], "cartesian_positions_angstrom": [[-1.121, -2.529, -12.552], [-3.763, -7.118, -12.495], [-6.323, -5.622, -12.493], [-3.718, -4.063, -12.503], [-3.717, -1.003, -12.501], [-2.842, -2.531, -11.984], [-0.313, -0.947, -11.942], [-5.432, -4.121, -11.956], [-2.944, -5.59, -11.894], [-5.491, -7.146, -11.901], [-4.588, -2.537, -11.468], [-2.029, -4.07, -11.39], [-2.027, -0.997, -11.382], [-4.647, -5.686, -11.265], [-7.2, -7.048, -11.244], [-2.864, -2.544, -10.207], [-2.993, -5.334, -10.055], [-5.174, -0.815, -10.104], [-5.164, -4.278, -10.117], [-5.558, -7.324, -10.04], [-4.834, -2.562, -9.716], [-1.691, -3.916, -9.612], [-1.702, -1.171, -9.606], [-4.649, -5.924, -9.417], [-7.375, -6.802, -9.402], [-1.26, -2.547, -8.184], [-6.421, -5.268, -8.14], [-3.879, -7.504, -8.126], [-3.815, -2.547, -8.104], [-4.105, -0.03, -7.906], [-4.076, -5.071, -7.877], [-2.55, -2.554, -7.353], [-5.084, -2.55, -7.301], [-5.186, -5.13, -7.211], [-2.627, -7.643, -7.2], [-2.351, -5.151, -7.124], [-4.895, -7.624, -7.096], [-2.546, -3.857, -6.353], [-2.544, -1.25, -6.346], [-5.12, -3.844, -6.342], [-5.121, -1.26, -6.334], [-5.124, -6.385, -6.281], [-2.566, -6.386, -6.279], [-3.833, -3.837, -5.454], [-3.832, -1.268, -5.449], [-6.376, -3.832, -5.431], [-1.266, -1.283, -5.422], [-3.828, -6.368, -5.369], [-6.384, -6.4, -5.37], [-3.829, -2.553, -4.54], [-1.279, -2.559, -4.527], [-6.388, -5.108, -4.504], [-3.834, -5.095, -4.505], [-3.837, -0.008, -4.504], [-1.277, 0.001, -4.506], [-5.111, -5.105, -3.606], [-5.107, -2.556, -3.624], [-2.554, -5.105, -3.606], [-2.555, -2.556, -3.624], [-2.554, -0.004, -3.606], [-0.003, -0.004, -3.604], [-5.11, -3.832, -2.71], [-5.11, -1.278, -2.71], [-2.555, -3.832, -2.71], [-2.555, -1.278, -2.71], [-5.11, -6.387, -2.71], [-2.555, -6.387, -2.71], [-3.832, -6.387, -1.807], [-3.832, -3.832, -1.807], [-6.387, -6.387, -1.807], [-1.278, -3.832, -1.807], [-1.278, -1.278, -1.807], [-3.832, -1.278, -1.807], [-3.832, -5.11, -0.903], [-3.832, -2.555, -0.903], [-6.387, -5.11, -0.903], [-1.278, -2.555, -0.903], [-1.278, 0.0, -0.903], [-3.832, 0.0, -0.903], [0.0, 0.0, 0.0], [-2.555, -5.11, 0.0], [-2.555, 0.0, 0.0], [-5.11, -5.11, 0.0], [-5.11, -2.555, 0.0], [-2.555, -2.555, 0.0], [-2.555, -6.387, 0.903], [-2.555, -3.832, 0.903], [-5.11, -6.387, 0.903], [-5.11, -3.832, 0.903], [-5.11, -1.278, 0.903], [-2.555, -1.278, 0.903], [-3.832, -1.278, 1.807], [-6.387, -6.387, 1.807], [-1.278, -1.278, 1.807], [-3.832, -6.387, 1.807], [-3.832, -3.832, 1.807], [-1.278, -3.832, 1.807], [-3.832, 0.0, 2.71], [-6.387, -5.11, 2.71], [-1.278, 0.0, 2.71], [-3.832, -5.11, 2.71], [-3.832, -2.555, 2.71], [-1.278, -2.555, 2.71], [-2.555, -2.565, 3.618], [-2.555, 0.003, 3.614], [-5.109, -2.556, 3.617], [-0.001, 0.001, 3.609], [-2.557, -5.101, 3.606], [-5.108, -5.101, 3.611], [-2.557, -6.377, 4.493], [-5.11, -6.38, 4.507], [-5.105, -3.834, 4.525], [-5.108, -1.274, 4.518], [-2.553, -1.277, 4.514], [-2.552, -3.842, 4.531], [-6.408, -6.377, 5.396], [-3.818, -6.388, 5.395], [-1.284, -1.272, 5.423], [-3.824, -1.254, 5.423], [-6.373, -3.854, 5.431], [-3.836, -3.841, 5.432], [-6.414, -7.626, 6.315], [-1.277, -0.001, 6.322], [-1.272, -2.584, 6.312], [-3.821, -5.126, 6.323], [-6.381, -5.131, 6.349], [-3.819, -2.526, 6.324], [-2.577, -7.537, 7.19], [-2.543, -2.701, 7.181], [-5.107, -2.466, 7.159], [-5.081, -5.406, 7.18], [-5.128, -7.396, 7.202], [-2.557, -5.136, 7.261], [-2.66, -6.431, 8.167], [-2.649, -3.785, 8.136], [-5.251, -1.639, 8.289], [-2.658, -0.442, 8.461], [-5.103, -4.815, 8.353], [-4.453, -6.482, 9.293], [-1.956, -2.06, 9.305], [-4.343, -3.312, 9.299], [-4.351, -0.317, 9.468], [-2.061, -5.023, 9.589], [-3.76, -4.912, 10.015], [-1.028, -0.3, 10.083], [-6.07, -3.508, 10.011], [-6.1, -6.41, 10.061], [-3.583, -1.89, 10.075], [-4.396, -6.478, 11.205], [-4.393, -3.387, 11.188], [-1.814, -1.872, 11.235], [-4.357, -0.346, 11.286], [-1.813, -4.945, 11.337], [-3.555, -4.934, 11.772], [-0.972, -0.334, 11.869], [-3.523, -1.886, 11.839], [-6.071, -6.482, 11.865], [-6.092, -3.395, 11.835], [-5.266, -4.93, 12.402], [-2.693, -0.353, 12.412], [-5.25, -1.872, 12.408], [-2.703, -6.458, 12.421], [-2.706, -3.419, 12.409], [-3.524, -4.935, 13.617], [-6.087, -3.41, 13.638], [-3.526, -1.877, 13.647], [-0.966, -0.344, 13.663], [-6.083, -6.473, 13.656], [-2.694, -6.473, 14.212], [-5.255, -4.933, 14.208], [-2.69, -3.403, 14.212], [-5.251, -1.882, 14.203], [-2.687, -0.342, 14.207], [-4.411, -3.409, 14.804], [-1.858, -1.875, 14.803], [-4.414, -0.344, 14.787], [-4.413, -6.468, 14.804], [-1.859, -4.936, 14.802], [-2.688, -6.465, 16.027], [-5.251, -4.939, 16.032], [-2.693, -3.403, 16.033], [-5.245, -1.879, 16.023], [-2.681, -0.337, 16.026], [-4.409, -0.335, 16.592], [-4.403, -6.47, 16.623], [-1.862, -4.932, 16.623], [-4.416, -3.412, 16.631], [-1.853, -1.87, 16.621], [-3.58, -4.932, 17.214], [-6.138, -3.409, 17.215], [-3.582, -1.873, 17.172], [-1.016, -0.336, 17.161], [-6.135, -6.465, 17.181]]}}, {"contact_face": "(111)", "contact_strains_percent": [-0.4, -1.4], "area_angstrom2": 52.2, "formula": "H71B72N76V42", "electron_barrier_eV": 2.27, "hole_barrier_eV": 3.52, "interface_energy_J_per_m2": 3.16, "rough_electron_barriers_at_the_semiconductors_upper_and_lower_faces_from_the_field_in_its_middle_eV": [2.07, 2.46], "k_mesh": [6, 4, 1], "largest_force_eV_per_angstrom": 0.189, "relaxation_settled": true, "thickest_mixed_layer_angstrom": 0.2, "contact_atoms": 113, "contact_atoms_over_3.6_angstrom_from_the_semiconductors": 70, "structure_from_the_learned_potential": {"lattice_angstrom": [[-5.11, 0.0, 0.0], [-2.555, -10.22, 0.0], [0.228, -4.061, 31.215]], "species": ["H", "H", "H", "H", "H", "H", "H", "V", "V", "V", "V", "V", "V", "V", "H", "H", "H", "H", "H", "H", "H", "H", "H", "H", "H", "H", "H", "H", "V", "V", "V", "V", "V", "V", "V", "N", "N", "N", "N", "N", "H", "B", "B", "B", "B", "B", "B", "B", "B", "N", "N", "N", "N", "N", "N", "N", "N", "B", "B", "B", "B", "B", "B", "B", "B", "N", "N", "N", "N", "N", "N", "N", "N", "B", "B", "B", "B", "B", "B", "B", "B", "N", "N", "N", "N", "N", "N", "N", "N", "B", "B", "B", "B", "B", "B", "B", "B", "N", "N", "N", "N", "N", "N", "N", "N", "B", "B", "B", "B", "B", "B", "B", "B", "N", "N", "N", "N", "N", "N", "N", "N", "B", "B", "B", "B", "B", "B", "B", "B", "N", "N", "N", "N", "N", "N", "N", "N", "B", "B", "B", "B", "B", "B", "B", "B", "N", "N", "N", "N", "N", "N", "N", "N", "B", "B", "B", "B", "B", "B", "B", "B", "N", "N", "N", "N", "N", "N", "N", "N", "B", "B", "B", "B", "B", "B", "B", "B", "N", "N", "N", "N", "N", "N", "N", "V", "V", "V", "V", "V", "V", "V", "H", "H", "H", "H", "H", "H", "H", "H", "H", "H", "H", "H", "H", "H", "V", "V", "V", "V", "V", "V", "V", "H", "H", "H", "H", "H", "H", "H", "H", "H", "H", "H", "H", "H", "H", "V", "V", "V", "V", "V", "V", "V", "H", "H", "H", "H", "H", "H", "H", "H", "H", "H", "H", "H", "H", "H", "V", "V", "V", "V", "V", "V", "V", "H", "H", "H", "H", "H", "H", "H"], "cartesian_positions_angstrom": [[-1.969, -6.386, -12.561], [-7.109, -9.314, -12.533], [-4.497, -4.919, -12.535], [-1.981, -3.463, -12.526], [-4.523, -7.87, -12.534], [-2.005, -0.56, -12.508], [-4.554, -2.006, -12.506], [-6.195, -4.921, -11.97], [-6.227, -7.846, -11.965], [-3.671, -6.403, -11.926], [-3.71, -0.541, -11.892], [-1.141, -2.009, -11.88], [-3.677, -3.441, -11.864], [-3.689, -9.332, -11.859], [-2.803, -4.926, -11.394], [-2.815, -7.868, -11.35], [-5.364, -6.393, -11.327], [-5.397, -9.308, -11.298], [-2.84, -1.989, -11.26], [-5.37, -3.466, -11.257], [-0.295, -0.558, -11.248], [-6.141, -4.942, -10.268], [-6.248, -7.814, -10.267], [-3.788, -0.562, -10.176], [-1.194, -2.03, -10.16], [-3.712, -6.451, -10.132], [-3.672, -3.411, -10.032], [-3.753, -9.341, -9.964], [-2.781, -4.97, -9.612], [-2.831, -7.879, -9.509], [-5.496, -9.28, -9.448], [-5.406, -6.369, -9.436], [-5.388, -3.556, -9.346], [-2.874, -1.927, -9.311], [-0.384, -0.601, -9.292], [-6.326, -7.746, -8.163], [-1.319, -5.037, -8.162], [-3.985, -5.061, -8.156], [-3.787, -0.23, -8.095], [-1.229, -2.333, -8.087], [-3.592, -7.706, -7.948], [-2.593, -5.082, -7.268], [-5.173, -5.081, -7.256], [-2.454, -7.693, -7.215], [-2.452, -2.497, -7.183], [-4.996, -0.054, -7.176], [-2.664, -0.037, -7.161], [-5.298, -7.683, -7.142], [-5.253, -2.522, -7.12], [-2.567, -6.388, -6.364], [-2.579, -3.805, -6.356], [-5.13, -6.403, -6.336], [-5.089, -8.953, -6.334], [-2.534, -8.968, -6.329], [-5.143, -3.821, -6.304], [-2.524, -1.264, -6.27], [-5.074, -1.283, -6.261], [-3.84, -6.394, -5.435], [-3.844, -3.824, -5.42], [-3.816, -8.946, -5.41], [-6.41, -6.381, -5.411], [-1.304, -3.831, -5.396], [-6.397, -8.949, -5.372], [-1.265, -1.267, -5.357], [-3.815, -1.283, -5.357], [-3.834, -5.115, -4.536], [-3.828, -7.664, -4.526], [-6.393, -7.663, -4.518], [-1.292, -5.112, -4.521], [-3.824, -10.21, -4.501], [-1.281, -2.56, -4.499], [-3.831, -2.562, -4.502], [-3.825, 0.004, -4.494], [-5.104, -10.213, -3.592], [-5.106, -7.662, -3.61], [-5.109, -5.111, -3.617], [-2.553, -10.213, -3.589], [-2.558, -7.663, -3.603], [-2.564, -5.11, -3.609], [-2.554, -2.561, -3.594], [-5.112, -2.562, -3.594], [-5.11, -8.942, -2.71], [-5.11, -6.387, -2.71], [-5.11, -3.832, -2.71], [-2.555, -8.942, -2.71], [-2.555, -6.387, -2.71], [-2.555, -3.832, -2.71], [-2.555, -1.278, -2.71], [-5.11, -1.278, -2.71], [-1.278, -1.278, -1.807], [-3.832, -8.942, -1.807], [-3.832, -6.387, -1.807], [-3.832, -1.278, -1.807], [-6.387, -8.942, -1.807], [-6.387, -6.387, -1.807], [-1.278, -3.832, -1.807], [-3.832, -3.832, -1.807], [-1.278, 0.0, -0.903], [-3.832, -7.665, -0.903], [-3.832, -5.11, -0.903], [-3.832, 0.0, -0.903], [-6.387, -7.665, -0.903], [-6.387, -5.11, -0.903], [-1.278, -2.555, -0.903], [-3.832, -2.555, -0.903], [-5.11, -2.555, 0.0], [0.0, 0.0, 0.0], [-2.555, -7.665, 0.0], [-2.555, -2.555, 0.0], [-2.555, 0.0, 0.0], [-5.11, -7.665, 0.0], [-5.11, -5.11, 0.0], [-2.555, -5.11, 0.0], [-5.11, -1.278, 0.903], [-2.555, -8.942, 0.903], [-2.555, -6.387, 0.903], [-2.555, -1.278, 0.903], [-5.11, -8.942, 0.903], [-5.11, -6.387, 0.903], [-5.11, -3.832, 0.903], [-2.555, -3.832, 0.903], [-3.832, -3.832, 1.807], [-3.832, -1.278, 1.807], [-6.387, -8.942, 1.807], [-1.278, -3.832, 1.807], [-1.278, -1.278, 1.807], [-3.832, -8.942, 1.807], [-3.832, -6.387, 1.807], [-6.387, -6.387, 1.807], [-3.832, -2.555, 2.71], [-3.832, 0.0, 2.71], [-6.387, -7.665, 2.71], [-1.278, -2.555, 2.71], [-1.278, 0.0, 2.71], [-3.832, -7.665, 2.71], [-3.832, -5.11, 2.71], [-6.387, -5.11, 2.71], [-2.554, -5.112, 3.586], [-2.553, -2.558, 3.603], [-2.554, 0.011, 3.61], [-5.107, -5.122, 3.595], [-5.108, -2.553, 3.602], [-0.002, 0.016, 3.616], [-2.558, -7.666, 3.594], [-5.108, -7.672, 3.603], [-2.562, -6.393, 4.48], [-5.112, -6.397, 4.506], [-5.105, -3.839, 4.507], [-2.548, -3.838, 4.512], [-2.555, -1.275, 4.526], [-5.117, -1.272, 4.524], [-5.112, -8.938, 4.528], [-2.561, -8.926, 4.534], [-6.41, -6.413, 5.37], [-3.816, -6.399, 5.377], [-3.839, -1.262, 5.399], [-3.828, -3.85, 5.393], [-1.263, -3.866, 5.394], [-1.279, -1.28, 5.406], [-6.384, -8.916, 5.434], [-3.846, -8.92, 5.433], [-6.4, -5.142, 6.291], [-3.8, -5.1, 6.311], [-3.834, -2.546, 6.329], [-6.4, -7.627, 6.347], [-3.835, -7.634, 6.349], [-6.403, -10.214, 6.355], [-1.266, -2.595, 6.346], [-1.293, -0.012, 6.356], [-2.54, -5.333, 7.107], [-2.576, -0.058, 7.137], [-2.558, -2.701, 7.137], [-5.101, -2.416, 7.174], [-5.097, -5.323, 7.169], [-5.112, -7.283, 7.197], [-2.561, -7.682, 7.27], [-2.573, -10.21, 7.302], [-2.62, -6.298, 8.178], [-2.639, -8.97, 8.21], [-5.182, -1.416, 8.201], [-5.214, -4.471, 8.37], [-2.654, -3.212, 8.42], [-2.629, -0.218, 8.521], [-5.198, -7.744, 8.578], [-4.418, -6.109, 9.291], [-1.757, -4.647, 9.466], [-4.352, -3.127, 9.475], [-1.731, -1.68, 9.52], [-6.871, -7.596, 9.563], [-4.288, -0.222, 9.58], [-4.249, -9.024, 9.595], [-3.516, -4.639, 10.161], [-6.04, -6.107, 10.193], [-0.94, -3.177, 10.214], [-3.483, -7.487, 10.226], [-3.454, -1.687, 10.246], [-0.866, -0.279, 10.281], [-5.999, -9.022, 10.325], [-4.34, -6.08, 11.317], [-1.781, -4.622, 11.334], [-4.334, -3.142, 11.354], [-1.775, -1.691, 11.378], [-6.879, -7.546, 11.403], [-4.319, -0.232, 11.428], [-4.328, -9.002, 11.432], [-3.49, -4.617, 11.956], [-6.025, -6.071, 11.979], [-0.928, -3.157, 11.99], [-3.484, -7.522, 12.003], [-3.475, -1.693, 12.03], [-0.92, -0.243, 12.05], [-6.033, -8.992, 12.076], [-2.619, -6.064, 12.603], [-5.173, -4.614, 12.602], [-2.622, -3.168, 12.61], [-5.17, -7.521, 12.633], [-5.172, -1.711, 12.635], [-2.614, -0.242, 12.654], [-2.628, -8.99, 12.651], [-3.478, -4.618, 13.8], [-0.92, -3.16, 13.818], [-3.473, -1.7, 13.844], [-3.475, -7.53, 13.831], [-6.031, -6.073, 13.814], [-0.916, -0.235, 13.858], [-6.027, -8.992, 13.875], [-2.619, -6.066, 14.422], [-5.173, -4.614, 14.421], [-2.618, -3.164, 14.425], [-2.62, -8.984, 14.446], [-5.172, -7.521, 14.441], [-5.173, -1.701, 14.437], [-2.615, -0.237, 14.451], [-4.313, -3.164, 15.053], [-1.761, -1.707, 15.055], [-4.318, -0.236, 15.055], [-4.313, -6.066, 15.058], [-1.758, -4.619, 15.056], [-4.318, -8.989, 15.062], [-6.87, -7.524, 15.062], [-2.623, -6.068, 16.252], [-5.18, -4.62, 16.25], [-2.618, -3.163, 16.248], [-2.613, -8.986, 16.262], [-5.172, -7.528, 16.259], [-5.169, -1.703, 16.254], [-2.607, -0.236, 16.258], [-6.875, -7.518, 16.882], [-4.322, -6.067, 16.883], [-1.767, -4.614, 16.884], [-4.315, -0.232, 16.862], [-4.31, -8.983, 16.875], [-4.321, -3.163, 16.875], [-1.756, -1.704, 16.868], [-3.462, -4.616, 17.49], [-0.904, -3.162, 17.514], [-3.457, -1.702, 17.444], [-3.456, -7.525, 17.511], [-6.016, -6.068, 17.496], [-0.896, -0.236, 17.475], [-6.011, -8.988, 17.443]]}, "structure_relaxed_in_r2scan": {"lattice_angstrom": [[-5.11, 0.0, 0.0], [-2.555, -10.22, 0.0], [0.3, -4.006, 31.234]], "species": ["H", "H", "H", "H", "H", "H", "H", "V", "V", "V", "V", "V", "V", "V", "H", "H", "H", "H", "H", "H", "H", "H", "H", "H", "H", "H", "H", "H", "V", "V", "V", "V", "V", "V", "V", "N", "N", "N", "N", "N", "H", "B", "B", "B", "B", "B", "B", "B", "B", "N", "N", "N", "N", "N", "N", "N", "N", "B", "B", "B", "B", "B", "B", "B", "B", "N", "N", "N", "N", "N", "N", "N", "N", "B", "B", "B", "B", "B", "B", "B", "B", "N", "N", "N", "N", "N", "N", "N", "N", "B", "B", "B", "B", "B", "B", "B", "B", "N", "N", "N", "N", "N", "N", "N", "N", "B", "B", "B", "B", "B", "B", "B", "B", "N", "N", "N", "N", "N", "N", "N", "N", "B", "B", "B", "B", "B", "B", "B", "B", "N", "N", "N", "N", "N", "N", "N", "N", "B", "B", "B", "B", "B", "B", "B", "B", "N", "N", "N", "N", "N", "N", "N", "N", "B", "B", "B", "B", "B", "B", "B", "B", "N", "N", "N", "N", "N", "N", "N", "N", "B", "B", "B", "B", "B", "B", "B", "B", "N", "N", "N", "N", "N", "N", "N", "V", "V", "V", "V", "V", "V", "V", "H", "H", "H", "H", "H", "H", "H", "H", "H", "H", "H", "H", "H", "H", "V", "V", "V", "V", "V", "V", "V", "H", "H", "H", "H", "H", "H", "H", "H", "H", "H", "H", "H", "H", "H", "V", "V", "V", "V", "V", "V", "V", "H", "H", "H", "H", "H", "H", "H", "H", "H", "H", "H", "H", "H", "H", "V", "V", "V", "V", "V", "V", "V", "H", "H", "H", "H", "H", "H", "H"], "cartesian_positions_angstrom": [[-2.011, -6.363, -12.57], [-7.151, -9.3, -12.535], [-4.526, -4.893, -12.534], [-2.031, -3.446, -12.541], [-4.552, -7.853, -12.526], [-2.044, -0.54, -12.514], [-4.593, -1.993, -12.506], [-6.231, -4.902, -11.998], [-6.262, -7.826, -11.994], [-3.708, -6.378, -11.933], [-3.749, -0.528, -11.917], [-1.185, -2.002, -11.917], [-3.713, -3.429, -11.859], [-3.727, -9.32, -11.877], [-2.831, -4.908, -11.404], [-2.854, -7.855, -11.344], [-5.401, -6.376, -11.323], [-5.426, -9.299, -11.293], [-2.891, -1.967, -11.222], [-5.407, -3.433, -11.239], [-0.348, -0.547, -11.235], [-6.181, -4.927, -10.289], [-6.222, -7.799, -10.279], [-3.828, -0.528, -10.188], [-1.241, -1.992, -10.167], [-3.741, -6.456, -10.136], [-3.698, -3.374, -10.002], [-3.769, -9.309, -9.951], [-2.799, -4.975, -9.655], [-2.779, -7.85, -9.54], [-5.567, -9.304, -9.462], [-5.46, -6.319, -9.464], [-5.447, -3.584, -9.362], [-2.932, -1.829, -9.246], [-0.464, -0.618, -9.244], [-6.338, -7.74, -8.163], [-1.314, -5.033, -8.163], [-3.957, -5.08, -8.148], [-3.828, -0.231, -8.095], [-1.26, -2.348, -8.091], [-3.587, -7.725, -7.934], [-2.607, -5.086, -7.293], [-5.168, -5.074, -7.277], [-2.467, -7.692, -7.235], [-2.485, -2.51, -7.179], [-5.03, -0.048, -7.176], [-2.614, -0.048, -7.219], [-5.292, -7.681, -7.165], [-5.212, -2.514, -7.165], [-2.567, -6.395, -6.36], [-2.576, -3.815, -6.348], [-5.133, -6.402, -6.338], [-5.09, -8.955, -6.349], [-2.533, -8.964, -6.331], [-5.138, -3.809, -6.311], [-2.524, -1.265, -6.273], [-5.082, -1.282, -6.266], [-3.843, -6.394, -5.45], [-3.845, -3.82, -5.44], [-3.819, -8.948, -5.433], [-6.409, -6.381, -5.428], [-1.298, -3.827, -5.421], [-6.386, -8.954, -5.4], [-1.264, -1.274, -5.38], [-3.813, -1.283, -5.384], [-3.84, -5.11, -4.535], [-3.832, -7.668, -4.531], [-6.393, -7.667, -4.52], [-1.288, -5.11, -4.523], [-3.822, -10.212, -4.506], [-1.28, -2.558, -4.497], [-3.828, -2.56, -4.501], [-3.822, 0.002, -4.499], [-5.102, -10.216, -3.605], [-5.109, -7.664, -3.619], [-5.113, -5.111, -3.623], [-2.552, -10.216, -3.604], [-2.559, -7.665, -3.616], [-2.563, -5.111, -3.622], [-2.555, -2.559, -3.606], [-5.109, -2.559, -3.608], [-5.11, -8.942, -2.71], [-5.11, -6.387, -2.71], [-5.11, -3.832, -2.71], [-2.555, -8.942, -2.71], [-2.555, -6.387, -2.71], [-2.555, -3.832, -2.71], [-2.555, -1.278, -2.71], [-5.11, -1.278, -2.71], [-1.278, -1.278, -1.807], [-3.832, -8.942, -1.807], [-3.832, -6.387, -1.807], [-3.832, -1.278, -1.807], [-6.387, -8.942, -1.807], [-6.387, -6.387, -1.807], [-1.278, -3.832, -1.807], [-3.832, -3.832, -1.807], [-1.278, 0.0, -0.903], [-3.832, -7.665, -0.903], [-3.832, -5.11, -0.903], [-3.832, 0.0, -0.903], [-6.387, -7.665, -0.903], [-6.387, -5.11, -0.903], [-1.278, -2.555, -0.903], [-3.832, -2.555, -0.903], [-5.11, -2.555, 0.0], [0.0, 0.0, 0.0], [-2.555, -7.665, 0.0], [-2.555, -2.555, 0.0], [-2.555, 0.0, 0.0], [-5.11, -7.665, 0.0], [-5.11, -5.11, 0.0], [-2.555, -5.11, 0.0], [-5.11, -1.278, 0.903], [-2.555, -8.942, 0.903], [-2.555, -6.387, 0.903], [-2.555, -1.278, 0.903], [-5.11, -8.942, 0.903], [-5.11, -6.387, 0.903], [-5.11, -3.832, 0.903], [-2.555, -3.832, 0.903], [-3.832, -3.832, 1.807], [-3.832, -1.278, 1.807], [-6.387, -8.942, 1.807], [-1.278, -3.832, 1.807], [-1.278, -1.278, 1.807], [-3.832, -8.942, 1.807], [-3.832, -6.387, 1.807], [-6.387, -6.387, 1.807], [-3.832, -2.555, 2.71], [-3.832, 0.0, 2.71], [-6.387, -7.665, 2.71], [-1.278, -2.555, 2.71], [-1.278, 0.0, 2.71], [-3.832, -7.665, 2.71], [-3.832, -5.11, 2.71], [-6.387, -5.11, 2.71], [-2.555, -5.107, 3.598], [-2.554, -2.555, 3.607], [-2.556, -0.004, 3.622], [-5.109, -5.108, 3.605], [-5.111, -2.558, 3.61], [-0.001, 0.001, 3.625], [-2.555, -7.669, 3.608], [-5.109, -7.667, 3.612], [-2.554, -6.391, 4.484], [-5.108, -6.389, 4.501], [-5.11, -3.832, 4.51], [-2.553, -3.828, 4.497], [-2.557, -1.284, 4.529], [-5.112, -1.283, 4.528], [-5.113, -8.941, 4.53], [-2.557, -8.937, 4.538], [-6.4, -6.4, 5.381], [-3.816, -6.398, 5.384], [-3.841, -1.281, 5.43], [-3.825, -3.838, 5.391], [-1.281, -3.844, 5.397], [-1.276, -1.286, 5.432], [-6.384, -8.922, 5.452], [-3.843, -8.927, 5.449], [-6.391, -5.126, 6.272], [-3.803, -5.098, 6.268], [-3.839, -2.573, 6.325], [-6.399, -7.618, 6.348], [-3.836, -7.632, 6.345], [-6.394, -10.22, 6.354], [-1.287, -2.587, 6.333], [-1.286, -0.005, 6.354], [-2.541, -5.32, 7.087], [-2.559, -0.027, 7.156], [-2.566, -2.667, 7.133], [-5.122, -2.628, 7.3], [-5.09, -5.165, 7.16], [-5.114, -7.342, 7.206], [-2.572, -7.674, 7.303], [-2.569, -10.243, 7.341], [-2.65, -6.249, 8.164], [-2.612, -8.943, 8.214], [-5.163, -1.376, 8.188], [-5.163, -4.03, 8.138], [-2.605, -2.956, 8.486], [-2.576, -0.115, 8.534], [-5.149, -7.671, 8.584], [-4.533, -5.941, 9.174], [-1.621, -4.502, 9.413], [-4.283, -2.834, 9.568], [-1.606, -1.564, 9.551], [-6.841, -7.497, 9.591], [-4.208, -0.168, 9.614], [-4.154, -8.953, 9.621], [-3.447, -4.521, 10.133], [-6.028, -5.996, 10.171], [-0.855, -3.07, 10.223], [-3.457, -7.377, 10.213], [-3.316, -1.546, 10.325], [-0.781, -0.166, 10.302], [-5.932, -8.935, 10.335], [-4.29, -5.977, 11.37], [-1.736, -4.532, 11.312], [-4.27, -3.048, 11.391], [-1.708, -1.61, 11.402], [-6.834, -7.46, 11.414], [-4.261, -0.156, 11.459], [-4.267, -8.924, 11.442], [-3.43, -4.539, 12.021], [-5.981, -5.981, 11.989], [-0.873, -3.082, 12.014], [-3.428, -7.456, 12.039], [-3.415, -1.614, 12.108], [-0.868, -0.167, 12.101], [-5.974, -8.913, 12.121], [-2.565, -5.991, 12.616], [-5.126, -4.535, 12.615], [-2.559, -3.093, 12.64], [-5.125, -7.434, 12.643], [-5.125, -1.639, 12.672], [-2.56, -0.158, 12.686], [-2.573, -8.91, 12.678], [-3.432, -4.54, 13.816], [-0.876, -3.09, 13.829], [-3.43, -1.63, 13.886], [-3.428, -7.454, 13.84], [-5.987, -5.995, 13.808], [-0.871, -0.16, 13.888], [-5.982, -8.911, 13.894], [-2.569, -5.99, 14.424], [-5.125, -4.548, 14.425], [-2.574, -3.1, 14.438], [-2.572, -8.904, 14.46], [-5.127, -7.439, 14.442], [-5.128, -1.637, 14.458], [-2.573, -0.162, 14.465], [-4.27, -3.099, 15.077], [-1.723, -1.638, 15.082], [-4.278, -0.164, 15.074], [-4.264, -5.99, 15.076], [-1.711, -4.549, 15.075], [-4.278, -8.909, 15.082], [-6.823, -7.442, 15.073], [-2.579, -5.991, 16.262], [-5.132, -4.556, 16.263], [-2.579, -3.096, 16.271], [-2.573, -8.911, 16.28], [-5.13, -7.454, 16.269], [-5.13, -1.636, 16.28], [-2.569, -0.163, 16.28], [-6.833, -7.445, 16.896], [-4.273, -6.004, 16.914], [-1.716, -4.546, 16.914], [-4.28, -0.163, 16.886], [-4.269, -8.913, 16.907], [-4.284, -3.103, 16.905], [-1.716, -1.636, 16.91], [-3.417, -4.547, 17.508], [-0.864, -3.09, 17.541], [-3.424, -1.632, 17.46], [-3.412, -7.458, 17.545], [-5.972, -6.0, 17.508], [-0.859, -0.162, 17.502], [-5.978, -8.913, 17.456]]}}, {"contact_face": "(111)", "contact_strains_percent": [4.4, -3.9], "area_angstrom2": 45.7, "formula": "H61B70N72V36", "electron_barrier_eV": 2.37, "hole_barrier_eV": 3.41, "interface_energy_J_per_m2": 3.43, "rough_electron_barriers_at_the_semiconductors_upper_and_lower_faces_from_the_field_in_its_middle_eV": [2.52, 2.23], "k_mesh": [6, 4, 1], "largest_force_eV_per_angstrom": 0.179, "relaxation_settled": true, "thickest_mixed_layer_angstrom": 0.7, "contact_atoms": 97, "contact_atoms_over_3.6_angstrom_from_the_semiconductors": 59, "structure_from_the_learned_potential": {"lattice_angstrom": [[2.555, 5.11, 0.0], [-7.665, 2.555, 0.0], [-0.55, 2.614, 32.76]], "species": ["H", "H", "H", "H", "H", "H", "V", "V", "V", "V", "V", "V", "H", "H", "H", "H", "H", "H", "H", "H", "H", "H", "H", "H", "V", "V", "V", "V", "V", "V", "N", "N", "N", "N", "N", "H", "B", "B", "B", "B", "B", "B", "B", "N", "N", "N", "N", "N", "N", "N", "B", "B", "B", "B", "B", "B", "B", "N", "N", "N", "N", "N", "N", "N", "B", "B", "B", "B", "B", "B", "B", "N", "N", "N", "N", "N", "N", "N", "B", "B", "B", "B", "B", "B", "B", "N", "N", "N", "N", "N", "N", "N", "B", "B", "B", "B", "B", "B", "B", "N", "N", "N", "N", "N", "N", "N", "B", "B", "B", "B", "B", "B", "B", "N", "N", "N", "N", "N", "N", "N", "B", "B", "B", "B", "B", "B", "B", "N", "N", "N", "N", "N", "N", "N", "B", "B", "B", "B", "B", "B", "B", "N", "N", "N", "N", "N", "N", "N", "B", "B", "B", "B", "B", "B", "B", "N", "N", "N", "N", "N", "N", "N", "B", "B", "B", "B", "B", "B", "B", "N", "N", "N", "N", "H", "V", "V", "V", "V", "V", "V", "H", "H", "H", "H", "H", "H", "H", "H", "H", "H", "H", "H", "V", "V", "V", "V", "V", "V", "H", "H", "H", "H", "H", "H", "H", "H", "H", "H", "H", "V", "V", "V", "V", "V", "V", "H", "H", "H", "H", "H", "H", "H", "H", "H", "H", "H", "H", "V", "V", "V", "V", "V", "V", "H", "H", "H", "H", "H", "H"], "cartesian_positions_angstrom": [[-6.235, 5.031, -12.524], [-3.247, 5.02, -12.527], [-4.953, 7.595, -12.524], [-0.292, 5.036, -12.494], [-4.513, 2.458, -12.503], [-1.564, 2.463, -12.478], [1.239, 4.209, -11.945], [-3.434, 6.723, -11.944], [-4.701, 4.166, -11.931], [-0.039, 1.624, -11.895], [-1.744, 4.175, -11.88], [-3.013, 1.605, -11.828], [-4.906, 5.885, -11.357], [-0.211, 3.331, -11.319], [-6.166, 3.316, -11.321], [-1.932, 5.87, -11.271], [-3.181, 3.305, -11.234], [-1.488, 0.764, -11.231], [-3.403, 6.69, -10.182], [-4.624, 4.169, -10.173], [1.252, 4.168, -10.176], [-0.046, 1.63, -10.128], [-1.668, 4.158, -10.08], [-2.998, 1.543, -9.991], [-4.919, 5.875, -9.528], [-0.161, 3.347, -9.512], [-6.119, 3.359, -9.507], [-3.14, 3.379, -9.374], [-1.98, 5.782, -9.364], [-1.439, 0.61, -9.241], [-4.896, 7.554, -8.542], [-4.611, 2.432, -8.428], [-6.362, 5.025, -8.192], [-3.714, 5.051, -8.156], [-1.363, 2.486, -8.163], [-1.415, 5.154, -7.84], [-5.11, 5.098, -7.259], [0.037, 2.55, -7.245], [-2.602, 5.134, -7.179], [2.23, 5.108, -7.186], [0.311, 5.132, -7.169], [-5.028, 2.538, -7.098], [-2.34, 2.569, -7.107], [0.016, 3.84, -6.336], [-5.104, 3.812, -6.328], [-5.136, 6.368, -6.32], [-0.016, 1.285, -6.326], [-2.579, 1.299, -6.328], [-2.542, 3.83, -6.305], [-2.588, 6.406, -6.281], [-6.402, 3.82, -5.409], [-1.253, 3.848, -5.404], [-3.863, 6.4, -5.39], [-3.824, 3.829, -5.381], [1.284, 3.805, -5.395], [-1.274, 6.391, -5.386], [-1.261, 1.293, -5.377], [-3.843, 5.109, -4.516], [1.278, 5.106, -4.516], [-3.832, 2.557, -4.502], [-1.275, 5.113, -4.515], [-1.271, 2.567, -4.505], [-6.403, 2.559, -4.508], [-6.392, 5.094, -4.51], [2.55, 5.111, -3.592], [0.005, 2.554, -3.593], [-5.119, 2.556, -3.595], [-5.112, 5.108, -3.596], [0.002, 5.112, -3.598], [-2.553, 2.557, -3.59], [-2.558, 5.11, -3.598], [0.0, 1.278, -2.71], [0.0, 3.832, -2.71], [-5.11, 3.832, -2.71], [-5.11, 6.387, -2.71], [-2.555, 1.278, -2.71], [-2.555, 3.832, -2.71], [-2.555, 6.387, -2.71], [-3.832, 6.387, -1.807], [-6.387, 3.832, -1.807], [-1.278, 6.387, -1.807], [-3.832, 3.832, -1.807], [1.278, 3.832, -1.807], [-1.278, 1.278, -1.807], [-1.278, 3.832, -1.807], [-6.387, 2.555, -0.903], [-6.387, 5.11, -0.903], [-3.832, 2.555, -0.903], [-3.832, 5.11, -0.903], [1.278, 5.11, -0.903], [-1.278, 2.555, -0.903], [-1.278, 5.11, -0.903], [-2.555, 5.11, 0.0], [-5.11, 2.555, 0.0], [0.0, 5.11, 0.0], [-2.555, 2.555, 0.0], [-5.11, 5.11, 0.0], [0.0, 0.0, 0.0], [0.0, 2.555, 0.0], [-2.555, 6.387, 0.903], [-5.11, 3.832, 0.903], [-2.555, 1.278, 0.903], [-2.555, 3.832, 0.903], [-5.11, 6.387, 0.903], [0.0, 1.278, 0.903], [0.0, 3.832, 0.903], [-1.278, 3.832, 1.807], [-1.278, 6.387, 1.807], [1.278, 3.832, 1.807], [-1.278, 1.278, 1.807], [-3.832, 3.832, 1.807], [-3.832, 6.387, 1.807], [-6.387, 3.832, 1.807], [-1.278, 5.11, 2.71], [-3.832, 2.555, 2.71], [1.278, 5.11, 2.71], [-1.278, 2.555, 2.71], [-3.832, 5.11, 2.71], [-6.387, 2.555, 2.71], [-6.387, 5.11, 2.71], [-0.002, 2.556, 3.602], [0.003, 5.107, 3.608], [-5.106, 5.108, 3.61], [0.0, 0.001, 3.608], [-2.553, 2.553, 3.601], [-2.557, 5.107, 3.601], [-5.11, 2.558, 3.604], [0.006, 3.827, 4.517], [-2.557, 3.832, 4.508], [-2.548, 1.279, 4.515], [-2.565, 6.386, 4.505], [-5.109, 6.384, 4.518], [-5.11, 3.833, 4.524], [0.008, 1.28, 4.516], [-1.285, 6.388, 5.379], [-1.274, 3.838, 5.388], [-3.839, 6.385, 5.404], [-1.264, 1.276, 5.401], [-3.829, 3.843, 5.4], [1.282, 3.818, 5.413], [-6.386, 3.843, 5.417], [-3.819, 2.558, 6.285], [-1.249, 2.565, 6.299], [-6.381, 2.558, 6.309], [1.272, 5.097, 6.309], [-1.295, 5.12, 6.294], [-3.844, 5.118, 6.33], [1.278, 2.548, 6.36], [-2.518, 2.551, 7.14], [-5.089, 2.538, 7.175], [-0.036, 5.112, 7.166], [-5.107, 7.638, 7.188], [-2.57, 5.132, 7.207], [0.007, 2.538, 7.242], [-5.112, 5.105, 7.266], [-2.501, 1.306, 8.046], [-2.594, 3.848, 8.091], [-2.509, 6.416, 8.116], [-0.077, 3.861, 8.146], [-5.114, 6.409, 8.153], [-5.098, 3.795, 8.176], [0.028, 1.245, 8.191], [-1.381, 3.762, 8.915], [-1.283, 0.899, 8.901], [-3.726, 1.52, 8.953], [-3.83, 3.465, 8.978], [-3.784, 6.604, 9.004], [1.224, 4.048, 9.006], [-6.339, 3.435, 9.016], [-0.841, 5.894, 10.2], [-1.675, 3.329, 10.219], [-3.695, 5.842, 10.261], [1.134, 3.358, 10.301], [-0.171, 0.903, 10.594], [0.88, 5.227, 10.938], [-3.383, 2.569, 10.949], [-6.335, 2.528, 11.096], [-5.107, 4.857, 11.142], [-2.21, 5.078, 11.24], [-0.296, 2.605, 11.358], [-4.842, 1.758, 11.818], [-5.213, 6.86, 11.866], [-3.596, 4.094, 11.872], [-1.827, 1.703, 11.88], [-6.545, 4.134, 11.925], [-0.471, 4.307, 11.928], [-5.014, 5.075, 12.988], [0.965, 5.089, 12.99], [-3.301, 2.498, 12.99], [-6.305, 2.519, 13.023], [-2.038, 5.068, 13.03], [-0.276, 2.525, 13.142], [-4.775, 1.669, 13.584], [-5.23, 6.769, 13.607], [-3.491, 4.192, 13.62], [-1.793, 1.656, 13.65], [-6.429, 4.242, 13.67], [-0.428, 4.219, 13.674], [-0.705, 5.928, 14.217], [-3.681, 5.914, 14.201], [-4.939, 3.348, 14.22], [-0.253, 0.816, 14.219], [-1.952, 3.374, 14.23], [-5.182, 6.774, 15.421], [-6.446, 4.226, 15.454], [-1.775, 1.673, 15.457], [-4.757, 1.664, 15.416], [-0.488, 4.225, 15.461], [-3.467, 4.223, 15.438], [-0.257, 0.815, 16.014], [1.026, 3.374, 15.977], [-1.953, 3.378, 16.03], [-4.927, 3.367, 16.024], [-0.687, 5.938, 16.034], [-3.663, 5.927, 16.003], [-5.113, 5.069, 16.626], [-6.394, 2.517, 16.616], [0.838, 5.074, 16.625], [-2.138, 5.077, 16.639], [-0.429, 2.52, 16.623], [-3.41, 2.521, 16.641], [-0.234, 0.82, 17.826], [1.051, 3.375, 17.815], [-1.937, 3.381, 17.845], [-4.914, 3.376, 17.838], [-0.667, 5.933, 17.845], [-3.637, 5.928, 17.83], [-0.408, 2.53, 18.434], [0.861, 5.077, 18.442], [-2.124, 5.079, 18.465], [-5.088, 5.076, 18.446], [-3.397, 2.531, 18.462], [-6.374, 2.521, 18.433], [-5.28, 6.776, 19.016], [-6.554, 4.224, 19.009], [-1.872, 1.674, 19.014], [-4.858, 1.671, 19.052], [-0.595, 4.229, 19.04], [-3.577, 4.225, 19.08]]}, "structure_relaxed_in_r2scan": {"lattice_angstrom": [[2.555, 5.11, 0.0], [-7.665, 2.555, 0.0], [-0.476, 2.613, 32.85]], "species": ["H", "H", "H", "H", "H", "H", "V", "V", "V", "V", "V", "V", "H", "H", "H", "H", "H", "H", "H", "H", "H", "H", "H", "H", "V", "V", "V", "V", "V", "V", "N", "N", "N", "N", "N", "H", "B", "B", "B", "B", "B", "B", "B", "N", "N", "N", "N", "N", "N", "N", "B", "B", "B", "B", "B", "B", "B", "N", "N", "N", "N", "N", "N", "N", "B", "B", "B", "B", "B", "B", "B", "N", "N", "N", "N", "N", "N", "N", "B", "B", "B", "B", "B", "B", "B", "N", "N", "N", "N", "N", "N", "N", "B", "B", "B", "B", "B", "B", "B", "N", "N", "N", "N", "N", "N", "N", "B", "B", "B", "B", "B", "B", "B", "N", "N", "N", "N", "N", "N", "N", "B", "B", "B", "B", "B", "B", "B", "N", "N", "N", "N", "N", "N", "N", "B", "B", "B", "B", "B", "B", "B", "N", "N", "N", "N", "N", "N", "N", "B", "B", "B", "B", "B", "B", "B", "N", "N", "N", "N", "N", "N", "N", "B", "B", "B", "B", "B", "B", "B", "N", "N", "N", "N", "H", "V", "V", "V", "V", "V", "V", "H", "H", "H", "H", "H", "H", "H", "H", "H", "H", "H", "H", "V", "V", "V", "V", "V", "V", "H", "H", "H", "H", "H", "H", "H", "H", "H", "H", "H", "V", "V", "V", "V", "V", "V", "H", "H", "H", "H", "H", "H", "H", "H", "H", "H", "H", "H", "V", "V", "V", "V", "V", "V", "H", "H", "H", "H", "H", "H"], "cartesian_positions_angstrom": [[-6.278, 5.03, -12.574], [-3.281, 5.013, -12.555], [-4.994, 7.589, -12.564], [-0.333, 5.034, -12.525], [-4.547, 2.455, -12.54], [-1.604, 2.467, -12.522], [1.196, 4.21, -11.982], [-3.481, 6.726, -11.993], [-4.748, 4.165, -11.979], [-0.076, 1.626, -11.936], [-1.784, 4.171, -11.907], [-3.048, 1.613, -11.871], [-4.954, 5.893, -11.38], [-0.249, 3.333, -11.35], [-6.209, 3.32, -11.366], [-1.971, 5.862, -11.276], [-3.22, 3.305, -11.233], [-1.532, 0.761, -11.249], [-3.459, 6.715, -10.217], [-4.651, 4.196, -10.17], [1.192, 4.199, -10.178], [-0.07, 1.546, -10.158], [-1.645, 4.152, -10.058], [-3.027, 1.525, -9.99], [-4.987, 5.927, -9.564], [-0.124, 3.204, -9.561], [-6.146, 3.362, -9.556], [-3.135, 3.36, -9.318], [-2.06, 5.797, -9.389], [-1.422, 0.631, -9.225], [-4.868, 7.554, -8.51], [-4.722, 2.445, -8.453], [-6.353, 4.997, -8.195], [-3.736, 5.033, -8.157], [-1.339, 2.47, -8.154], [-1.47, 5.176, -7.834], [-5.091, 5.075, -7.303], [0.051, 2.533, -7.278], [-2.608, 5.134, -7.206], [2.284, 5.094, -7.185], [0.262, 5.136, -7.216], [-5.018, 2.535, -7.104], [-2.368, 2.575, -7.148], [0.015, 3.838, -6.362], [-5.096, 3.812, -6.327], [-5.142, 6.358, -6.331], [-0.01, 1.276, -6.324], [-2.578, 1.291, -6.334], [-2.526, 3.844, -6.308], [-2.578, 6.396, -6.285], [-6.396, 3.819, -5.427], [-1.249, 3.851, -5.425], [-3.863, 6.396, -5.416], [-3.816, 3.835, -5.407], [1.276, 3.802, -5.423], [-1.273, 6.387, -5.403], [-1.266, 1.292, -5.404], [-3.836, 5.112, -4.515], [1.274, 5.105, -4.521], [-3.828, 2.558, -4.511], [-1.267, 5.114, -4.513], [-1.272, 2.564, -4.514], [-6.399, 2.554, -4.513], [-6.395, 5.098, -4.513], [2.548, 5.11, -3.612], [-0.0, 2.553, -3.61], [-5.114, 2.555, -3.612], [-5.113, 5.106, -3.613], [0.006, 5.111, -3.61], [-2.552, 2.559, -3.609], [-2.553, 5.111, -3.613], [0.0, 1.278, -2.71], [0.0, 3.832, -2.71], [-5.11, 3.832, -2.71], [-5.11, 6.387, -2.71], [-2.555, 1.278, -2.71], [-2.555, 3.832, -2.71], [-2.555, 6.387, -2.71], [-3.832, 6.387, -1.807], [-6.387, 3.832, -1.807], [-1.278, 6.387, -1.807], [-3.832, 3.832, -1.807], [1.278, 3.832, -1.807], [-1.278, 1.278, -1.807], [-1.278, 3.832, -1.807], [-6.387, 2.555, -0.903], [-6.387, 5.11, -0.903], [-3.832, 2.555, -0.903], [-3.832, 5.11, -0.903], [1.278, 5.11, -0.903], [-1.278, 2.555, -0.903], [-1.278, 5.11, -0.903], [-2.555, 5.11, 0.0], [-5.11, 2.555, 0.0], [0.0, 5.11, 0.0], [-2.555, 2.555, 0.0], [-5.11, 5.11, 0.0], [0.0, 0.0, 0.0], [0.0, 2.555, 0.0], [-2.555, 6.387, 0.903], [-5.11, 3.832, 0.903], [-2.555, 1.278, 0.903], [-2.555, 3.832, 0.903], [-5.11, 6.387, 0.903], [0.0, 1.278, 0.903], [0.0, 3.832, 0.903], [-1.278, 3.832, 1.807], [-1.278, 6.387, 1.807], [1.278, 3.832, 1.807], [-1.278, 1.278, 1.807], [-3.832, 3.832, 1.807], [-3.832, 6.387, 1.807], [-6.387, 3.832, 1.807], [-1.278, 5.11, 2.71], [-3.832, 2.555, 2.71], [1.278, 5.11, 2.71], [-1.278, 2.555, 2.71], [-3.832, 5.11, 2.71], [-6.387, 2.555, 2.71], [-6.387, 5.11, 2.71], [0.001, 2.556, 3.614], [0.003, 5.109, 3.612], [-5.111, 5.108, 3.614], [-0.0, -0.005, 3.616], [-2.555, 2.555, 3.611], [-2.555, 5.112, 3.611], [-5.113, 2.559, 3.614], [0.002, 3.832, 4.516], [-2.552, 3.834, 4.51], [-2.555, 1.277, 4.51], [-2.561, 6.39, 4.509], [-5.114, 6.38, 4.52], [-5.11, 3.838, 4.521], [0.001, 1.276, 4.514], [-1.283, 6.388, 5.403], [-1.272, 3.837, 5.412], [-3.84, 6.383, 5.419], [-1.274, 1.274, 5.412], [-3.83, 3.84, 5.417], [1.276, 3.827, 5.431], [-6.389, 3.834, 5.426], [-3.825, 2.557, 6.294], [-1.258, 2.555, 6.31], [-6.386, 2.554, 6.311], [1.274, 5.107, 6.319], [-1.294, 5.118, 6.307], [-3.85, 5.115, 6.334], [1.279, 2.548, 6.358], [-2.526, 2.551, 7.172], [-5.095, 2.54, 7.192], [-0.034, 5.123, 7.197], [-5.104, 7.65, 7.216], [-2.579, 5.125, 7.226], [0.004, 2.54, 7.264], [-5.113, 5.103, 7.286], [-2.502, 1.308, 8.072], [-2.601, 3.839, 8.098], [-2.52, 6.407, 8.111], [-0.072, 3.864, 8.138], [-5.117, 6.408, 8.143], [-5.101, 3.788, 8.169], [0.027, 1.248, 8.2], [-1.386, 3.768, 8.931], [-1.27, 0.942, 8.982], [-3.736, 1.478, 8.972], [-3.85, 3.479, 9.016], [-3.794, 6.567, 9.006], [1.224, 4.026, 9.007], [-6.33, 3.479, 9.061], [-0.836, 5.883, 10.204], [-1.688, 3.398, 10.245], [-3.712, 5.808, 10.226], [1.098, 3.325, 10.26], [-0.142, 0.813, 10.541], [0.914, 5.193, 10.936], [-3.414, 2.565, 10.977], [-6.322, 2.506, 11.093], [-5.157, 4.91, 11.205], [-2.237, 5.136, 11.282], [-0.366, 2.526, 11.349], [-4.85, 1.772, 11.821], [-5.218, 6.815, 11.871], [-3.62, 4.139, 11.88], [-1.879, 1.693, 11.881], [-6.569, 4.124, 11.932], [-0.49, 4.288, 11.938], [-5.041, 5.033, 13.033], [0.949, 5.036, 13.058], [-3.328, 2.488, 13.012], [-6.322, 2.497, 13.053], [-2.038, 5.051, 13.078], [-0.294, 2.508, 13.156], [-4.788, 1.652, 13.608], [-5.233, 6.73, 13.645], [-3.506, 4.188, 13.653], [-1.792, 1.636, 13.682], [-6.46, 4.208, 13.702], [-0.504, 4.2, 13.691], [-0.72, 5.913, 14.242], [-3.695, 5.9, 14.244], [-4.962, 3.343, 14.254], [-0.266, 0.782, 14.252], [-1.983, 3.35, 14.261], [-5.195, 6.746, 15.444], [-6.459, 4.229, 15.474], [-1.767, 1.656, 15.478], [-4.754, 1.647, 15.446], [-0.472, 4.188, 15.466], [-3.469, 4.208, 15.466], [-0.255, 0.795, 16.047], [1.027, 3.357, 16.037], [-1.95, 3.36, 16.061], [-4.941, 3.357, 16.059], [-0.678, 5.906, 16.055], [-3.665, 5.911, 16.05], [-5.122, 5.061, 16.675], [-6.399, 2.504, 16.664], [0.844, 5.058, 16.664], [-2.14, 5.065, 16.68], [-0.427, 2.504, 16.666], [-3.414, 2.506, 16.679], [-0.214, 0.808, 17.867], [1.066, 3.361, 17.86], [-1.922, 3.37, 17.886], [-4.9, 3.364, 17.887], [-0.646, 5.928, 17.882], [-3.618, 5.913, 17.88], [-0.393, 2.513, 18.484], [0.879, 5.069, 18.483], [-2.102, 5.072, 18.515], [-5.07, 5.066, 18.498], [-3.381, 2.528, 18.517], [-6.358, 2.504, 18.489], [-5.269, 6.771, 19.072], [-6.54, 4.217, 19.063], [-1.86, 1.668, 19.074], [-4.839, 1.666, 19.117], [-0.578, 4.228, 19.097], [-3.563, 4.225, 19.138]]}}], "notes_on_the_results": {"notes": ["in cells 1, 2 and 3 one or more of the contact's atoms have at least four N neighbours, as in their nitride, which the mixed layer's thickness can miss; the barrier is that of this reacted interface", "the search could add or remove atoms at the chemical potentials given, as if from a reservoir, and the interface energy includes what that gained; had the two crystals been their only source, with pure elements left over, the same cells would give 4.18 J/m², or less if those elements reacted in turn"]}, "run_times": ["structure search with the learned potential PET-MAD, 5 runs (168 to 261 atoms): 1,169 to 2,994 s each on 16 vCPUs (AMD EPYC).", "r²SCAN relaxation in our DFT code, 3 runs (193 to 261 atoms): 405 to 1,211 s each on 16 vCPUs (Intel Xeon).", "r²SCAN single point in our DFT code (193 atoms): 656 s on 16 vCPUs (Intel Xeon).", "r²SCAN single point in our DFT code, 2 runs (239 to 261 atoms): 266 to 287 s each on 16 vCPUs (Intel Xeon)."]}